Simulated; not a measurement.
{"formula": "RuS2", "space_group": "Pa-3", "property": "surface energy and band edges", "of": {"face": "(1 1 1)", "termination": "3 S, with S at 0.73 Å beneath it as cut"}, "method": {"name": "r²SCAN on a slab, with HSE06 for the band edges that are marked so", "program": "our DFT code", "known_error": "In our tests on ten faces, ionisation energies were on average 0.4 eV off in HSE06 and 0.8 in r²SCAN, and up to 1.1 and 1.7 too low (MgO), and seven faces' affinities 0.3 and 0.4 eV off on average, and up to 0.9 and 1.2; the surface energy is untested."}, "notes": ["The band edges given are the crystal's own.", "Broken S–S bonds may be left dangling, and a face that rebonds can have a far lower energy and other band edges.", "The surface stress is rough: in our test on one face of a metal, it went from 0.8 to 1.9 N/m with the mesh and the thickness.", "The cut breaks 10.9 Ru–S (2.36 Å) and 7.3 S–S (2.19 Å) bonds per nm², for the two new faces together.", "The slab is bare and stoichiometric. A learned potential (PET-OMat) chose its cut and starting positions, from which r²SCAN relaxed it, with its middle held. A reconstruction may have been missed."], "caution": "Some of these results are doubtful; see the notes after them.", "structure": {"cell": {"a": 5.632}, "sites": [["Ru", "4a", 0, 0, 0], ["S", "8c", 0.3879, 0.3879, 0.3879]], "relaxed_in": "r²SCAN", "starting_structure": "a measured one from the Crystallography Open Database", "slab": {"atoms": 72, "thickness_A": 19.5, "surface_cell": {"a": 7.96, "b": 7.96, "gamma": 60.0}}}, "values": {"surface_energy_J_per_m2": 1.8, "ionisation_energy_eV": 6.63, "electron_affinity_eV": 5.75, "ionisation_energy_hse06_eV": 7.18, "electron_affinity_hse06_eV": 5.44, "work_function_eV": 5.83, "gap_at_face_eV": 0.0, "tensile_surface_stress_averaged_over_directions_N_per_m": 2.9, "outer_atoms_move_out_from_slab_middle_A": {"S": -0.23}}, "ground_state": {"method": "r²SCAN", "program": "our DFT code", "energy_above_hull_meV_per_atom": 0, "magnetic_order": "none"}, "notes_on_the_results": {"notes": ["The face has states of its own at the Fermi level. Moments or a larger reconstruction could open a gap and lower the energy.", "The band edges in HSE06 rest on its gap for the crystal, of 1.73 eV. In our tests on eight semiconductors of Ru or Ir, HSE06's gaps were 0.3 eV wider than measured on average, and r²SCAN's were the nearer in six.", "HSE06 was run on a mesh that is coarse for a slab with no gap, so its band edges are less sure.", "The remaining notes are on the crystal's structure and ground state.", "An estimate puts this formula's other structure higher. It rests on a stored DFT result in ABINIT's r²SCAN, shifted by a fit to the scale of our DFT code's r²SCAN. Only the shift depends on a structure that a learned potential relaxed.", "At its size, the gap in r²SCAN is typically 20 to 40% too narrow, by our tests, and can be under half the real one."]}, "run_times": {"this_property": ["The learned potential PET-OMat, first guess at the structure, which DFT may not use (12 atoms): 10 s on 4 vCPUs (AMD EPYC).", "The learned potential PET-OMat, screening and relaxations of candidate slabs, 3 runs (at most 128 atoms): from 54 s (1 face) to 2.2 min (8 faces) on 16 vCPUs, summing to 4.4 min.", "Our DFT code, r²SCAN relaxation in a fixed cell, 2 runs (16 k-points, cell with vacuum, 4 steps): 23 s (24 atoms) and 2.2 min (36 atoms) on 4 vCPUs.", "Our DFT code, r²SCAN relaxation in a fixed cell, 5 runs (cell with vacuum): from 22 s (48 atoms, 9 k-points, 8 steps) to 48 s (60 atoms, 12 k-points, 4 steps) on 16 vCPUs (AMD EPYC), summing to 3.0 min.", "Our DFT code, r²SCAN single point, 7 runs: from 6 s (12 atoms, 150 k-points) to 78 s (12 atoms, 980 k-points) on 4 vCPUs, summing to 4.0 min.", "Our DFT code, r²SCAN single point, 5 runs (cell with vacuum): from 14 s (48 atoms, 9 k-points) to 48 s (60 atoms, 20 k-points) on 16 vCPUs (AMD EPYC), summing to 2.4 min.", "Our DFT code, r²SCAN single point with band energies, 2 runs (cell with vacuum): 50 s (36 atoms, 25 k-points, bands at 28 k-points) and 79 s (60 atoms, 20 k-points, bands at 22 k-points) on 16 vCPUs (AMD EPYC).", "Our DFT code, r²SCAN single point with band energies (12 atoms, 5×5×5 k-mesh, bands at 1 k-point): 4 s on 4 vCPUs (Intel Xeon 6975P-C).", "Our DFT code, HSE06 single point with band energies (12 atoms, 5×5×5 k-mesh, bands at 3 k-points): 25 s on 16 vCPUs (AMD EPYC).", "Our DFT code, HSE06 single point, 3 runs (9 k-points, cell with vacuum): from 2.4 min (24 atoms) to 12 min (36 atoms) on 16 vCPUs (AMD EPYC), summing to 25 min.", "Together these used 10 vCPU-hours.", "These runs were for 3 cuts of its faces together."]}}